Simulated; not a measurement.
{"formula": "FeCoSn4", "space_group": "I422", "property": "orbital make-up of the electronic states", "method": {"name": "r²SCAN, with Löwdin's projections of the states", "program": "our DFT code", "known_error": "In our tests on 61 crystals, our DFT code and VASP agreed within 0.05 eV on a centre and 1 point on a share nine times in ten, but another choice of orbitals often changes a share by 10 to 60% of itself, and typically moves a centre by 0.1 eV, or by 0.3 for an early metal's d and 0.7 for a metal's p."}, "notes": ["Our DFT code projects the states on free atoms' orbitals, made orthogonal by Löwdin's method, and our own script averages over energy, so counts and shares are approximate.", "A shell's centre is the mean energy of the middle 80% of its filled states, over all its element's atoms, and its marks are the means around their 10% and 90% points. Its count includes its share of the bonds, so a formally empty shell has one too.", "Energies are from the Fermi level, and states are counted down to −12 eV, or −17 for Sn 5s and Sn 5p. A shell may have gaps between its marks, so its centre is a mean and needn't be a level. Weight in a distant band can pull a mark far out, and the centre too.", "Densities of states are of both spins, and are converged to about 5%, except beside narrow peaks and in dips. Those at the Fermi level are averaged over about 0.1 eV, so beside a steep edge they take in its tail.", "The rest of the states lies in shells that aren't named, such as most elements' outer s, or in no orbital, as between the atoms. Most metals' empty p shells aren't projected on, so their neighbours' counts and shares take in part of that weight.", "These states are calculated without spin–orbit coupling, which would split Sn 5p.", "The remaining notes are on the crystal's structure and ground state.", "r²SCAN puts the magnetic metals Cr, Fe and Co too low in energy beside many of their compounds, so one that has been made can seem unstable, most of all where that element is among its competing phases. r²SCAN puts grey tin, the reference for Sn, about 0.1 eV per atom too far below white tin, the metal (against the real difference in Mehl et al., arXiv:2010.07168). So a metal's formation energy can be about 0.1 eV too high for each Sn atom, as our fit to measured intermetallics also finds, with a wide scatter. That changes its energy above the hull only where elemental Sn is a competing phase.", "r²SCAN can give a metal moments that are too large, or that the real one lacks, and can choose the wrong order."], "caution": "The crystal's structure or ground state is in some doubt; see the notes after the results.", "values": {"filled_shells": {"Fe 3d": {"electrons_per_atom": 6.8, "centre_eV": -2.67, "lower_mark_eV": -4.4, "upper_mark_eV": -0.8}, "Co 3d": {"electrons_per_atom": 7.9, "centre_eV": -2.2, "lower_mark_eV": -3.8, "upper_mark_eV": -0.7}, "Sn 5s": {"electrons_per_atom": 1.5, "centre_eV": -7.31, "lower_mark_eV": -10.9, "upper_mark_eV": -2.5}, "Sn 5p": {"electrons_per_atom": 2.6, "centre_eV": -3.95, "lower_mark_eV": -9.0, "upper_mark_eV": -1.0}}, "states_at_the_fermi_level_per_eV_per_atom": 0.43, "mean_states_per_eV_per_atom_in_ranges_from_the_fermi_level": {"−1.5 to 0 eV": 0.64, "−0.3 to 0 eV": 0.51, "0 to 0.3 eV": 0.43, "0 to 1.5 eV": 0.62}, "shares_at_the_fermi_level_percent": {"Co 3d": 36, "Sn 5p": 30, "Fe 3d": 19, "Sn 5s": 9, "the rest": 5}, "states_at_the_fermi_level_per_eV_per_atom_of_its_element": {"Fe 3d": 0.5, "Co 3d": 0.94, "Sn 5s": 0.061, "Sn 5p": 0.19}}, "structure": {"cell": {"a": 6.556, "c": 5.312}, "sites": [["Fe", "2a", 0, 0, 0], ["Co", "2b", 0, 0, 0.5], ["Sn", "8j", 0.3375, 0.8375, 0.25]], "relaxed_in": "r²SCAN", "starting_structure": "a calculated one from the Materials Project"}, "ground_state": {"method": "r²SCAN", "program": "our DFT code", "energy_above_hull_meV_per_atom": 213, "magnetic_order": "antiferromagnetic"}, "notes_on_the_results": {"notes": ["Within 1.5 eV of the Fermi level the density of states, per eV and atom and averaged over about 0.1 eV, is highest (0.85) at +0.75 eV. Within 1.5 eV of the Fermi level it is lowest (0.42) at +0.10 eV.", "The remaining notes are on the crystal's structure and ground state.", "In its magnetic order, a distortion shifts atoms by up to 0.02 Å, which is averaged out in the structure that is given."]}, "run_times": {"this_property": ["Our DFT code, r²SCAN single point with density of states (24 atoms, 192 k-points, 784-point k-mesh for the density of states, spin-polarised): 6.6 min on 16 vCPUs (AMD EPYC)."]}}